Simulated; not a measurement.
{"formula": "Li", "space_group": "Im-3m", "property": "sound speeds, the Debye temperature, and rough estimates of the thermal conductivity", "method": {"name": "Christoffel's equation for sound, starting from the crystal as relaxed in r²SCAN", "program": "VASP 6.6.1", "run_in": "r²SCAN", "by_quantity": ["Debye temperature, longitudinal speed of sound, transverse speed of sound: r²SCAN, from the elastic constants"], "in_general": "The elastic constants, from strained cells in the ground state's own method, give the speeds and the Debye temperature. Cahill's model gives the conductivity of a glass, and Slack's formula a rough one for the crystal, with no scattering calculated and the anharmonicity guessed from Poisson's ratio. In our test on 51 measured crystals, with r²SCAN's elastic constants, Slack's was typically off by a factor of 2.6, either way. The ground state's own program gives the stresses. Our own scripts fit the elastic constants to them, and apply the published formulas.", "as_run": ["VASP left the PAW compensation charge out of the functional (LNOAUGXC), except in each run's rough start in PBEsol."]}, "structure": {"cell": {"a": 3.479}, "sites": [["Li", "2a", 0, 0, 0]], "relaxed_in": "r²SCAN", "starting_structure": "a measured one from the Crystallography Open Database"}, "values": {"longitudinal_sound_speed_of_a_polycrystal_in_km/s": 5.88, "shear_sound_speed_of_a_polycrystal_in_km/s": 2.87, "Debye_mean_of_the_sound_speeds_in_km/s": 2.86, "highest_sound_speed_in_any_direction_in_km/s": 7.13, "lowest_sound_speed_in_any_direction_in_km/s": 1.26, "acoustic_impedance_of_a_polycrystal_in_MRayl": 3.2, "Debye_temperature_from_the_elastic_constants_in_K": 308, "least_lattice_thermal_conductivity_at_300_K_by_Cahill's_model_in_W/(m_K)": 0.76, "lattice_thermal_conductivity_at_300_K_by_Slack's_formula_in_W/(m_K)": null}, "notes_on_the_results": {"notes": ["Sound, from the elastic constants by VASP's r²SCAN: in a polycrystal 5.88 km/s lengthwise and 2.87 in shear, from a bulk modulus of 12.9 GPa, a shear modulus of 4.5 GPa and a density of 0.55 g/cm³. Its acoustic impedance is 3.2 MRayl.", "The three waves' speeds in km/s are 5.07, 4.52 and 4.52 along a. Over all directions they range from 1.26 to 7.13.", "Debye temperature: 308 K, from a mean speed of 2.86 km/s, which is over the single crystal's directions and weights the slowest waves most.", "Cahill's model gives 0.76 W/(m K) at 300 K for the conductivity that its lattice would have as a glass, which is roughly the least that it could have.", "In r²SCAN it is a metal, whose electrons carry and scatter heat, so Slack's estimate is left out.", "VASP left the PAW compensation charge out of the functional (LNOAUGXC), except in each run's rough start in PBEsol. The crystal was first relaxed again with that setting, which made its volume 0.3% larger. This calculation doesn't test the error that LNOAUGXC itself brings.", "Each strained cell's stress is from a further run on its relaxed atoms, which was restarted until that stress changed by under 0.004 GPa."]}, "run_times": {"this_calculation": ["VASP, r²SCAN single point for the elastic constants, 3 runs (1 atom): from 14 s (6×6×6 k-mesh, light settings) to 11 min (27×27×27 k-mesh, restarted until its stress was steady) on 4 vCPUs (AMD EPYC), summing to 22 min.", "The learned potential PET-OMat, finite-difference Hessian to precondition DFT's relaxation for the elastic constants, 4 runs (1 atom): 1 to 13 s each on 4 vCPUs (AMD EPYC), summing to 26 s.", "VASP, r²SCAN relaxation for the elastic constants, 2 runs (1 atom, 3 steps): 88 s (13×13×13 k-mesh) and 90 s (18×18×18 k-mesh) on 4 vCPUs (AMD EPYC).", "VASP, r²SCAN relaxation in a fixed cell for the elastic constants, 2 runs (1 atom, 27×27×27 k-mesh, 1 step): 3.8 to 4.3 min each on 4 vCPUs.", "Together these used 2.3 vCPU-hours."]}}